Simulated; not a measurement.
{"formula": "V4CoIr5", "space_group": "P4/mmm", "property": "electric field gradients and quadrupole couplings", "method": {"name": "r²SCAN", "program": "dft", "known_error": "These runs use the DFT code's usual PAW data, as the ground state did."}, "notes": ["The gradients are for atoms at rest. Vzz is the tensor's principal value of largest size. A coupling is the size of eQVzz/h, for the isotope's tabulated quadrupole moment Q (Stone, IAEA, INDC(NDS)-0833, 2021). A site's number counts its element's sites in the structure's order.", "Spin–orbit coupling is left out, which can move the gradients at and beside Ir. In our tests it moved some heavy elements' by next to nothing, and Bi's in Bi₂Se₃ by over half.", "The gradients are those of the magnetic state, whose order, uneven filling of the orbitals or slight distortion can give a site a gradient or an asymmetry that the structure's symmetry forbids. Where it makes a site's atoms differ, the largest is given. An NQR line leaves out the hyperfine field of that order, which would split it.", "The remaining notes are on the crystal's structure and ground state.", "r²SCAN puts the magnetic metals Cr, Fe and Co too low in energy beside many of their compounds, so one that has been made can seem unstable, most of all where that element is among its competing phases.", "r²SCAN can give a metal moments that are too large, or that the real one lacks, and can choose the wrong order."], "caution": "Some of these results are doubtful; see the notes after them.", "structure": {"cell": {"a": 2.733, "c": 18.065}, "sites": [["V", "2g", 0, 0, 0.1972], ["V", "2g", 0, 0, 0.3993], ["Co", "1a", 0, 0, 0], ["Ir", "1d", 0.5, 0.5, 0.5], ["Ir", "2h", 0.5, 0.5, 0.0982], ["Ir", "2h", 0.5, 0.5, 0.2987]], "relaxed_in": "r²SCAN", "starting_structure": "a calculated one from the Alexandria database"}, "values": {"sites": {"V1": {"Vzz_1e21_V_per_m2": 0.68, "asymmetry": 0.0, "isotope": "51V", "quadrupole_coupling_size_MHz": 0.854, "highest_NQR_line_MHz": 0.183}, "V2": {"Vzz_1e21_V_per_m2": 1.28, "asymmetry": 0.0, "isotope": "51V", "quadrupole_coupling_size_MHz": 1.6, "highest_NQR_line_MHz": 0.344}, "Co": {"Vzz_1e21_V_per_m2": 3.93, "asymmetry": 0.0, "isotope": "59Co", "quadrupole_coupling_size_MHz": 40.0, "highest_NQR_line_MHz": 8.56}, "Ir1": {"Vzz_1e21_V_per_m2": 12.0, "asymmetry": 0.0, "Vzz_axis": "along c", "isotope": "191Ir", "quadrupole_coupling_size_MHz": 237, "highest_NQR_line_MHz": 119}, "Ir2": {"Vzz_1e21_V_per_m2": 10.4, "asymmetry": 0.0, "Vzz_axis": "along c", "isotope": "191Ir", "quadrupole_coupling_size_MHz": 206, "highest_NQR_line_MHz": 103}, "Ir3": {"Vzz_1e21_V_per_m2": 13.5, "asymmetry": 0.0, "Vzz_axis": "along c", "isotope": "191Ir", "quadrupole_coupling_size_MHz": 266, "highest_NQR_line_MHz": 133}}}, "ground_state": {"method": "r²SCAN", "program": "dft", "energy_above_hull_meV_per_atom": 99, "magnetic_order": "ferromagnetic", "kind_of_order_is_decided_in_this_method": false}, "notes_on_the_results": {"notes": ["By Löwdin's projections in the DFT code, Ir1's d orbitals hold 7.94 electrons, and dxy + dx²−y² − (dxz + dyz)/2 − dz² is −0.02, with z along the axis of Vzz; Ir2's d orbitals hold 8.00 electrons, and dxy + dx²−y² − (dxz + dyz)/2 − dz² is −0.05, with z along the axis of Vzz; Ir3's d orbitals hold 7.94 electrons, and dxy + dx²−y² − (dxz + dyz)/2 − dz² is −0.04, with z along the axis of Vzz. These counts move charge from anions to cations, so they compare only between sites with like neighbours, and to about 0.03 electron. A positive imbalance makes Vzz more positive, but uneven p orbitals, which aren't counted, often outweigh it.", "The gradient at Ir1, Ir2 and Ir3 is less sure than the known error says.", "At V1, V2 and Co, a coarser mesh of k-points may change the gradient by up to a quarter, or by 0.04 × 10²¹ V/m² where it is small.", "The remaining notes are on the crystal's structure and ground state.", "The magnetic order is undecided, since the lowest states are too close to rank with confidence."]}, "run_times": {"this_property": ["r²SCAN single point with electric field gradients (10 atoms, 2,904 k-points, spin-polarised): 59 s on 16 vCPUs (Intel Xeon).", "r²SCAN single point with electric field gradients on a coarser k-mesh as a check (10 atoms, 1,444 k-points, spin-polarised): 4.9 min on 4 vCPUs (Intel Xeon).", "r²SCAN single point (10 atoms, 1,024 k-points, spin-polarised): 64 s on 16 vCPUs (Intel Xeon).", "Together these used 52 vCPU-minutes."]}}